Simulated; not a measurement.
{"formula": "PuOs2Si2", "space_group": "I4/mmm", "property": "plasma frequency and Fermi velocity", "method": {"name": "r²SCAN", "program": "The DFT code and BoltzTraP2 26.3.1", "known_error": "In our tests on 28 metals, its plasma frequencies missed the measured ones by 13% in the median and were mostly too high, most of all in the magnets Fe and FeSn, at 1.7 and 2.6 times the measured."}, "notes": ["BoltzTraP2 interpolated the bands from 264 irreducible k-points. The sums over the Fermi surface are at 300 K, without spin–orbit coupling. The plasma frequency is Drude's, unscreened. All electrons are taken to have one mean free path λ, which isn't calculated. Correlations that make electrons heavier are left out.", "In reality an actinide's 5f bands are much changed by spin–orbit coupling and by correlation, which are left out, so these figures are only a rough guide wherever those bands reach the Fermi level.", "These are the figures of the magnetic order that is given, and can change much with that order.", "The remaining notes are on the crystal's structure and ground state.", "A partly filled 5f shell has several states in r²SCAN, and a calculation can end in one that is up to 0.1 eV per atom above the lowest, with another gap and another ranking of the magnetic orders. In our tests, r²SCAN's volumes for metals with moments on plutonium ran from 6% too small to 10% too large.", "The ground state's moments on plutonium are the spins alone, without the orbital moments that spin–orbit coupling brings. The real moments on plutonium, and their order, may be quite different, and in many such metals they vanish.", "DFT can miss strong correlation in the 5f bands of plutonium, so the real states at the Fermi level may be quite different.", "r²SCAN can give a metal moments that are too large, or that the real one lacks, and can choose the wrong order."], "values": {"plasma_frequency_eV": 3.47, "rms_fermi_velocity_1e5_m_per_s": 3.13, "resistivity_times_mean_free_path_1e-16_ohm_m2": 15.2, "lowest_plasma_frequency_eV": 3.4, "highest_plasma_frequency_eV": 3.5, "resistivity_times_mean_free_path_along_best_axis_1e-16_ohm_m2": 14.5, "resistivity_times_mean_free_path_along_worst_axis_1e-16_ohm_m2": 15.6, "spin_polarisation_of_current_percent": -48}, "structure": {"cell": {"a": 4.154, "c": 9.841}, "sites": [["Pu", "2a", 0, 0, 0], ["Os", "4d", 0, 0.5, 0.25], ["Si", "4e", 0, 0, 0.3699]], "relaxed_in": "r²SCAN", "starting_structure": "a calculated one from the Materials Project"}, "ground_state": {"method": "r²SCAN", "program": "dft", "energy_above_hull_meV_per_atom": 0, "magnetic_order": "ferromagnetic"}, "notes_on_the_results": {"notes": ["The plasma frequency is 3.50 eV in the ab plane and 3.40 along c, with a root mean square of 3.47.", "The resistivity times λ is 15.6 × 10⁻¹⁶ Ω m² in the ab plane and 14.5 along c, with a harmonic mean of 15.2.", "The mean plasma frequency is 1.77 eV for the majority spin and 2.99 eV for the minority spin, which add in squares. In these sums the two spins have 0.43 and 0.37 states per eV and atom, with root-mean-square velocities of 2.19 and 3.95 × 10⁵ m/s. With one relaxation time, the current's spin polarisation is 48%, in favour of the minority spin."]}, "run_times": {"this_property": ["r²SCAN single point with band energies (5 atoms, 1,152 k-points, bands at 89 k-points, spin-polarised): 36 s on 4 vCPUs (AMD EPYC).", "r²SCAN single point with band energies, 2 runs (5 atoms, 1,152 k-points, spin-polarised): 16 s (bands at 264 k-points) and 16 s (bands at 320 k-points) on 16 vCPUs (AMD EPYC).", "BoltzTraP2, band interpolation and Boltzmann transport, 2 runs (5 atoms): 10 s (13 bands, 264 irreducible k-points) and 11 s (12 bands, 89 irreducible k-points) on 4 vCPUs (AMD EPYC).", "Together these used 12 vCPU-minutes."]}}